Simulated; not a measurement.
{"formula": "YC2", "space_group": "I4/mmm", "property": "surface energy and work function", "of": {"face": "(1 0 1)", "termination": "half a plane of Y, with C at 1.25 Å beneath it as cut"}, "method": {"name": "r²SCAN on a slab", "program": "dft", "known_error": "In our r²SCAN tests, work functions were 0.2 eV too low on average and up to 0.7 (37 faces of 16 crystals), and five elements' mean surface energies within 21% of measurement; compounds' are untested."}, "notes": ["The surface stress is rough: in our test on one face of a metal, it went from 0.8 to 1.9 N/m with the mesh and the thickness.", "The cut leaves half of one plane on each side, and a face that ends in a whole plane can have very different values.", "The cut breaks 37.8 Y–C (2.45 to 2.68 Å) and 15.1 Y–Y (3.68 Å) bonds per nm², for the two new faces together.", "The slab is bare and stoichiometric. A learned potential (PET-OMat) chose its cut and starting positions, from which r²SCAN relaxed it. A reconstruction may have been missed, and no other thickness was tried.", "The remaining notes are on the crystal's structure and ground state.", "A real form can lie above another if it is made at high pressure or temperature. DFT can also misrank two forms, as r²SCAN puts rutile above anatase, and hcp Co above bcc."], "caution": "The crystal's structure or ground state is in some doubt; see the notes after the results.", "values": {"surface_energy_J_per_m2": 1.9, "work_function_eV": 2.41, "tensile_surface_stress_averaged_over_directions_N_per_m": -0.2, "outer_atoms_move_out_from_slab_middle_A": {"Y": -0.32}}, "structure": {"cell": {"a": 3.676, "c": 6.186}, "sites": [["Y", "2a", 0, 0, 0], ["C", "4e", 0, 0, 0.3955]], "relaxed_in": "r²SCAN", "starting_structure": "a measured one from the Crystallography Open Database", "slab": {"atoms": 30, "thickness_A": 15.8, "surface_cell": {"a": 4.04, "b": 6.58, "gamma": 96.1}}}, "ground_state": {"method": "r²SCAN", "program": "dft", "energy_above_hull_meV_per_atom": 53, "magnetic_order": "none"}, "notes_on_the_results": {"notes": ["The remaining notes are on the crystal's structure and ground state.", "Another structure of this formula, one from OQMD in space group C2/m, lies 20 meV per atom below the crystal."]}, "run_times": {"this_property": ["The learned potential PET-OMat, screening and relaxations of candidate slabs, 3 runs (at most 112 atoms): from 29 s (1 face) to 3.0 min (13 faces) on 16 vCPUs, summing to 4.4 min.", "r²SCAN relaxation in a fixed cell, 3 runs (cell with vacuum): from 13 s (15 atoms, 100 k-points, 5 steps) to 74 s (30 atoms, 54 k-points, 6 steps) on 16 vCPUs, summing to 2.0 min.", "r²SCAN single point, 3 runs: from 7 s (18 atoms, 196 k-points, cell with vacuum) to 67 s (30 atoms, 126 k-points, cell with vacuum) on 16 vCPUs, summing to 85 s.", "r²SCAN single point, 3 runs: from 8 s (3 atoms, 4,900 k-points) to 9 s (3 atoms, 4,725 k-points) on 4 vCPUs (AMD EPYC), summing to 25 s.", "Together these used 2.1 vCPU-hours.", "These runs were for 3 cuts of its faces together."]}}